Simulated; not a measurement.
{"formula": "Cu2GaBS4", "space_group": "I-4", "property": "point defect", "of": {"defect": "Ga vacancy"}, "method": {"name": "HSE06 supercell at one k-point, with the atoms held where r²SCAN left them after a search in PBEsol, and corrected for its size", "program": "VASP 6.6.1, with our DFT code for the band gap and the permittivities, and pydefect 0.10.1 for the correction", "known_error": "This sort of defect wasn't checked systematically, but donors' levels deeper than 0.1 eV were 0.3 eV from measured ones on average, and anion vacancies' 0.5 eV."}, "notes": ["Charges from +3 to −3 were calculated, in a supercell of 48 atoms whose images lie 9.5 Å apart. There, at one mean-value k-point, away from Γ, VASP relaxed 36 defect structures with PBEsol, and then, with r²SCAN, the best at each charge that the defect held. A relaxation stops, often at its first step in the second functional, once it is predicted to gain under 4 meV more in the first or 8 meV in the second, and that gain is counted. One that runs out of steps may have up to 50 meV left. The size correction (after Kumagai and Oba) uses a static permittivity of 9.4 to 9.7 by axis.", "At a charge of −1 or above, the vacancy's holes can bond the anions around it in many ways. So further starting structures brought those anions together, or moved one towards the empty site. The most promising new structures, if any, were also relaxed in r²SCAN, and count where it finds them clearly lower. A still lower one isn't ruled out.", "Each charge's spin was chosen at a k-point that splits degenerate levels, and in PBEsol unless another came close there, so a higher one may be the true one.", "The remaining notes are on the crystal's structure and ground state.", "r²SCAN puts Cu's and Ag's filled d levels too high, so such a compound's gap is typically 0.6 to 1.1 eV too narrow, and can close."], "caution": "Some of these results are doubtful; see the notes after them.", "structure": {"cell": {"a": 5.138, "c": 9.851}, "sites": [["Cu", "2a", 0, 0, 0], ["Cu", "2c", 0, 0.5, 0.25], ["Ga", "2b", 0, 0, 0.5], ["B", "2d", 0, 0.5, 0.75], ["S", "8g", 0.2185, 0.2778, 0.8627]], "relaxed_in": "r²SCAN", "starting_structure": "a calculated one from the Open Quantum Materials Database"}, "values": {"host_band_gap_eV": 3.08, "stable_charges": [0, -1, -2, -3], "transition_levels": [{"charges": "0/-1", "above_valence_band_eV": null, "below_conduction_band_eV": null}, {"charges": "-1/-2", "above_valence_band_eV": 1.05, "below_conduction_band_eV": 2.03}, {"charges": "-2/-3", "above_valence_band_eV": 1.55, "below_conduction_band_eV": 1.53}]}, "ground_state": {"method": "r²SCAN", "program": "our DFT code", "energy_above_hull_meV_per_atom": 9, "magnetic_order": "none"}, "notes_on_the_results": {"notes": ["VASP then ran HSE06 on seven of the defect's structures and on the perfect cell, with the atoms held. Those are the states that were stable in r²SCAN or might become so, and the hybrid hasn't tested any other charge. The valence-band top is the perfect cell's highest level, moved by r²SCAN's step from its k-point to the true top, and the gap of 3.1 eV is HSE06's by our DFT code.", "A carrier that is widely spread in r²SCAN isn't shown to be localised in the hybrid. In so small a cell its exchange with itself and the size correction then make its level too deep, so that isn't settled. In our tests such acceptors came out 0.15 to 0.35 eV deeper than measured.", "As the Fermi level rises through the gap, the defect's charge goes from 0 to −1, then −2, then −3. (0/−1) isn't settled, and came out 0.52 eV above the valence-band top and 2.56 eV below the conduction-band bottom. (−1/−2) lies 1.05 eV above the valence-band top and 2.03 eV below the conduction-band bottom. (−2/−3) lies 1.55 eV above the valence-band top and 1.53 eV below the conduction-band bottom. No positive state was found to be stable in the gap (though the crossing (+2/0) lies only 0.05 eV inside the valence band).", "Counting from the valence-band top, the study from r²SCAN's energies, in the same gap, has (0/−1) not settled; (−1/−2) at 1.36 eV; (−2/−3) at 1.86 eV. Not all of that study's levels are settled.", "At a charge of −3, its 4 nearest S (at first 2.29 Å away) move about 0.1 Å inwards. At a charge of −2, with one unpaired electron and 49% of the atoms' spin on two S and two Cu, its 4 nearest S (at first 2.29 Å away) move about 0.1 Å inwards. At a charge of −1, with two unpaired electrons, its 4 nearest S (at first 2.29 Å away) move about 0.05 Å inwards. At a charge of 0, with one unpaired electron and 70% of the atoms' spin on four Cu and four S, its 4 nearest S (at first 2.29 Å away) move about 0.1 Å inwards.", "HSE06 often makes so wide a gap too narrow, by a few tenths of an eV or, in the widest, by over 2 eV, so levels may lie further from one edge or both than is given, and one just inside the true gap may be missed."]}, "run_times": {"this_property": ["Our DFT code, r²SCAN single point (8 atoms, 75 k-points): 9 s on 4 vCPUs (AMD EPYC).", "Our DFT code, HSE06 single point with band energies (8 atoms, 75 k-points, bands at 5 k-points): 46 s on 16 vCPUs (AMD EPYC).", "Our DFT code, r²SCAN single point with band energies (8 atoms, 128 k-points, bands at 4 k-points): 9 s on 4 vCPUs (AMD EPYC).", "Our DFT code, r²SCAN DFPT Γ-point phonons, permittivity and Born charges with their ground state (8 atoms, 128 k-points, further k-points of its own for the field's response): 21 s on 16 vCPUs (AMD EPYC).", "pydefect, finite-size charge corrections, 52 runs: 2 to 3 s each on 4 vCPUs (AMD EPYC), summing to 2.0 min.", "Its runs, timed or not, include those on the perfect crystal, and the semilocal search for the defect's structures."]}}